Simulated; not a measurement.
{"formula": "Hf2O(PO4)2", "space_group": "Cmce", "property": "Seebeck coefficient against doping and temperature", "of": {"carriers": "holes"}, "method": {"name": "Boltzmann equation at a constant relaxation time, on HSE06's bands with spin–orbit coupling, as our own script fitted them to its levels and r²SCAN's", "program": "The DFT code and BoltzTraP2 26.3.1", "known_error": "In our only tests with gaps over 1 eV in r²SCAN, on three oxides and TiCoSb, whose gaps reach 2.2 eV, it fell short of all 14 measured coefficients, typically by a third. Our checks add no k-points between the lines that a note describes, so a value can occasionally be off by several times what they show, above all where many bands cross near an edge, as in a supercell."}, "notes": ["Each mass is that of one parabolic band with as many holes and the same conductivity or Seebeck coefficient.", "While one sign of carrier conducts, the coefficient depends on how the relaxation time changes with energy, and not on its length. The second set of values has scattering in proportion to the density of states, which in doped crystals missed measurements by more, nearly always falling short, and sometimes had the wrong sign.", "Doping only moves the Fermi level in the static crystal's bands, which is crude at 10²¹ per cm³. Phonon drag and polarons are left out, and whether the crystal can be so doped or so heated isn't calculated.", "The remaining notes are on the crystal's structure and ground state.", "The gap in r²SCAN is typically 20 to 30% too narrow, by our tests."], "caution": "Some of these results are doubtful; see the notes after them.", "structure": {"cell": {"a": 6.61, "b": 8.661, "c": 11.864}, "sites": [["Hf", "8f", 0, 0.2059, 0.0621], ["P", "8f", 0, 0.1066, 0.3527], ["O", "4a", 0, 0, 0], ["O", "8f", 0, 0.0639, 0.6229], ["O", "8f", 0, 0.1383, 0.228], ["O", "16g", 0.1761, 0.1913, 0.415]], "relaxed_in": "r²SCAN", "starting_structure": "a calculated one from the Materials Cloud three-dimensional crystals database, as copied in the data set Massive Atomic Diversity"}, "values": {"net_doping_per_cm3": [1e+18, 1e+19, 1e+20, 1e+21], "seebeck_coefficient_microvolt_per_K": {"300 K": [671, 472, 275, 95], "600 K": [746, 548, 350, 161], "900 K": [794, 596, 398, 205]}, "seebeck_coefficient_with_scattering_by_density_of_states_microvolt_per_K": {"300 K": [646, 447, 250, 58], "600 K": [706, 507, 309, 113], "900 K": [749, 550, 352, 157]}, "seebeck_coefficient_by_axis_microvolt_per_K": {"a": {"300 K": [661, 462, 264, 75], "600 K": [721, 523, 324, 130], "900 K": [766, 568, 370, 176]}, "b": {"300 K": [680, 481, 284, 100], "600 K": [746, 548, 349, 155], "900 K": [784, 585, 387, 191]}, "c": {"300 K": [805, 608, 423, 286], "600 K": [905, 706, 506, 292], "900 K": [899, 700, 501, 294]}}, "conductivity_over_relaxation_time_1e18_per_ohm_m_s": {"300 K": [0.0091, 0.091, 0.9, 7.6], "600 K": [0.0069, 0.069, 0.68, 6.0], "900 K": [0.0053, 0.053, 0.53, 4.8]}, "conductivity_over_relaxation_time_by_axis_1e18_per_ohm_m_s": {"a": {"300 K": [0.017, 0.17, 1.6, 12], "600 K": [0.011, 0.11, 1.1, 8.5], "900 K": [0.0074, 0.074, 0.72, 6.1]}, "b": {"300 K": [0.01, 0.1, 1.0, 9.3], "600 K": [0.0081, 0.081, 0.8, 7.1], "900 K": [0.0061, 0.061, 0.6, 5.4]}, "c": {"300 K": [0.00057, 0.0058, 0.059, 1.1], "600 K": [0.0018, 0.018, 0.18, 2.4], "900 K": [0.0025, 0.025, 0.26, 2.8]}}, "fermi_level_below_the_valence_band_top_eV": {"300 K": [-0.15, -0.09, -0.02, 0.07], "600 K": [-0.35, -0.23, -0.1, 0.03], "900 K": [-0.57, -0.39, -0.21, -0.02]}, "conductivity_mass_in_electron_masses": {"300 K": [3.1, 3.1, 3.1, 3.7], "600 K": [4.1, 4.1, 4.1, 4.7], "900 K": [5.3, 5.3, 5.4, 5.9]}, "seebeck_mass_in_electron_masses": {"300 K": [4.0, 3.9, 3.9, 3.4], "600 K": [3.5, 3.5, 3.5, 3.4], "900 K": [3.4, 3.4, 3.4, 3.3]}, "highest_power_factor_over_relaxation_time_1e10_W_per_m_K2_s": {"300 K": 8.8, "600 K": 16, "900 K": 20}, "doping_at_that_power_factor_per_cm3": {"300 K": 4e+20, "600 K": 8e+20, "900 K": 1e+21}, "seebeck_coefficient_at_that_power_factor_microvolt_per_K": {"300 K": 170, "600 K": 176, "900 K": 205}, "gap_of_these_bands_eV": 6.71}, "ground_state": {"method": "r²SCAN", "program": "dft", "energy_above_hull_meV_per_atom": 5, "magnetic_order": "none"}, "notes_on_the_results": {"notes": ["The bands are r²SCAN's, corrected by a fit to HSE06's own levels at 37 k-points. Near the edges the fit misses a point that is left out of it by about 3 meV, on average.", "The bands have a gap of 6.71 eV, against a gap of 5.52 eV in r²SCAN with spin–orbit coupling.", "Within 0.3 eV of their top, the valence bands have maxima at Γ (one valley), at the zone-boundary point k = (0, 0, 0.5) (one valley) and at a point near k = (0, 0.56, 0.5) (2 valleys, 0.27 eV lower). Here k is in the reciprocal axes of the conventional cell. Valleys with a barrier of under 15 meV between them count as one. Where two bands cross, the interpolation can make the crossing look like a valley.", "The sums count the calculated bands' states within 1.2 eV of the band edges, with BoltzTraP2's limit on the Fermi function's argument (fd._FD_XMAX) set to 60. For the second set, our script finds the mean squared velocity at each energy in bins of 0.005 meV, on up to eight randomly shifted k-meshes.", "BoltzTraP2 interpolated the bands from 280 k-points that symmetry leaves distinct, and misses further points near the edges by about 1 meV. The crystal's lattice planes lie up to 11.9 Å apart, so each k-point near a band edge was put on a line of 12 across the zone, at right angles to those planes. As a check, the sums were repeated with lines of half as many, and with a Fourier series that is smoother from one line to the next, each time with other random shifts. That changes the given tables of Seebeck coefficients and conductivities by 4% or less, with a coefficient's size taken as at least 86 μV/K and at most 500.", "The values without an axis are for grains of all orientations side by side. It can conduct under 5% as well along c as it does at best, so the coefficient there is of little use.", "The highest power factor is sought among the dopings of 10¹⁷ to 10²¹ per cm³ that give the coefficient the carriers' own sign, and leave the Fermi level within 0.5 eV of the gap. At 900 K it is still rising at one of those limits.", "The remaining notes are on the crystal's structure and ground state.", "The crystal lies 5 meV per atom above another structure of this formula, one from the Materials Project in space group C2/m."]}, "run_times": {"this_property": ["r²SCAN+SOC single point with band energies, 5 runs (26 atoms, 30 k-points): from 20 s (bands at 5 k-points) to 43 s (bands at 50 k-points) on 16 vCPUs (AMD EPYC), summing to 2.8 min.", "Gaussian-process model of a hybrid's correction to the bands, 3 runs: 1 to 2 s each on 4 vCPUs (AMD EPYC), summing to 4 s.", "HSE06+SOC single point with band energies, 5 runs (26 atoms, 16 k-points, bands at 6 k-points, light settings): 88 s to 2.1 min each on 32 vCPUs (AMD EPYC), summing to 8.6 min.", "r²SCAN+SOC single point with band energies, 3 runs (26 atoms, 30 k-points, bands at 63 k-points): 58 s to 5.1 min each on 16 vCPUs (Intel Xeon), summing to 8.4 min.", "BoltzTraP2, band interpolation and Boltzmann transport, 3 runs (26 atoms, 19 bands): from 20 s (147 irreducible k-points) to 26 s (280 irreducible k-points) on 4 vCPUs (AMD EPYC), summing to 68 s.", "BoltzTraP2, band interpolation and search for valleys (26 atoms, 19 bands, 97 irreducible k-points): 2 s on 4 vCPUs (AMD EPYC).", "Together these used 7.7 vCPU-hours."]}}